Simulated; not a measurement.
{"formula": "Mo2Cr3B4", "space_group": "P2_1/c", "property": "Bader charges", "method": {"name": "r²SCAN, with Bader's analysis of the density", "program": "our DFT code", "known_error": "In our tests on over 100 crystals, our DFT code's and VASP's mean charges of an element differed by 0.01 e in the median, and by about 0.3 e at most, in perchlorates, where our DFT code's match a calculation with all the electrons."}, "notes": ["A Bader charge is not an oxidation state: in a salt it's usually smaller, and in an alloy it also counts how the atoms share the space.", "Our own script averages the atoms' charges, and gives any maximum of the density on a bond between two like atoms of a non-metal or metalloid to those atoms.", "Electrons between the atoms, as in an electride, count as an atom's unless the density has a maximum there.", "The remaining notes are on the crystal's structure and ground state.", "r²SCAN puts the magnetic metals Cr, Fe and Co too low in energy beside many of their compounds, so one that has been made can seem unstable, most of all where that element is among its competing phases."], "caution": "The crystal's structure or ground state is in some doubt; see the notes after the results.", "values": {"mean_charges_e": {"Mo": 0.82, "Cr": 0.78, "B": -0.99}, "mean_basin_volumes_Å3": {"Mo": 12.4, "Cr": 8.7, "B": 8.7}}, "structure": {"cell": {"a": 5.646, "b": 5.679, "c": 5.584, "beta": 106.9}, "sites": [["Mo", "4e", 0.3036, 0.1715, 0.4148], ["Cr", "2a", 0, 0, 0], ["Cr", "4e", 0.2522, 0.6793, 0.2487], ["B", "4e", 0.0023, 0.1151, 0.616], ["B", "4e", 0.4244, 0.5342, 0.6184]], "relaxed_in": "r²SCAN", "starting_structure": "a guess, made by putting other elements into another crystal's structure, and relaxing or resizing it with learned potentials"}, "ground_state": {"method": "r²SCAN", "program": "our DFT code", "energy_above_hull_meV_per_atom": 11, "magnetic_order": "antiferromagnetic", "kind_of_order_is_decided_in_this_method": false}, "notes_on_the_results": {"notes": ["The remaining notes are on the crystal's structure and ground state.", "The magnetic order is undecided, since the lowest states are too close to rank with confidence. DFT often gives a metal weak moments that the real one lacks, so this one's may not be real."]}, "run_times": {"this_property": ["Our DFT code, r²SCAN single point with Bader charges, 2 runs (36 atoms, 270 k-points, spin-polarised): 4.2 to 6.3 min each on 16 vCPUs (AMD EPYC)."]}}